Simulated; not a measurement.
{"formula": "Bi2Mo2O9", "space_group": "P2_1/c", "property": "the phonon spectrum, its stability, and the vibrational entropy and zero-point energy", "method": {"name": "harmonic phonons, starting from the crystal as relaxed in r²SCAN", "program": "dft", "settings": {"functional": "PBEsol"}, "run_in": "PBEsol", "as_run": ["The crystal was first relaxed again in that method, from 14.84 to 14.63 Å³ per atom.", "The LO–TO splitting is from Born charges and ε∞ found by perturbation theory with PBEsol."], "by_quantity": ["standard entropy: PBEsol, harmonic, at 298 K, on the crystal relaxed again in that", "heat capacity: PBEsol, harmonic, at constant volume, at 298 K, on the crystal relaxed again in that", "highest phonon at Γ without LO–TO splitting: PBEsol, harmonic, on the crystal relaxed again in that"], "in_general": "Force constants come from frozen waves, after relaxing the crystal again if the functional is another, and the LO–TO splitting from Born charges. Anharmonicity is left out, so a structure that heat keeps stable can have imaginary modes. Soft modes depend strongly on the cell, and therefore on the functional. Nine in ten simple crystals' entropies lie within 6% of measured ones (76 tests; CRC Handbook; Robie and Hemingway, 1995). The DFT code gives the forces and Born charges. Our own scripts find the force constants and frequencies at the calculated wavevectors. phonopy interpolates between them, and the scripts sum over its modes."}, "notes": ["Harmonic phonons with PBEsol, by frozen waves at 4 distinct wavevectors, interpolated by phonopy from a superlattice that is at least 16 Å across. The crystal was first relaxed again in that method, from 14.84 to 14.63 Å³ per atom. The LO–TO splitting is from Born charges and ε∞ found by perturbation theory with PBEsol.", "Dispersion: the lowest and highest modes' frequencies in cm⁻¹ along three lines from Γ, in the reciprocal axes of the conventional cell, up to the wave that doubles the primitive cell. A point with * is interpolated. At ζ = 0 the modes have the field of a long wave along that line."], "structure": {"cell": {"a": 11.875, "b": 10.834, "c": 16.846, "beta": 134.59}, "sites": [["Bi", "4e", 0.0036, 0.1232, 0.2438], ["Bi", "4e", 0.3394, 0.6219, 0.2527], ["Bi", "4e", 0.3455, 0.6231, 0.6038], ["Bi", "4e", 0.3571, 0.1205, 0.5998], ["Mo", "4e", 0.0042, 0.6259, 0.921], ["Mo", "4e", 0.0069, 0.6283, 0.5889], ["Mo", "4e", 0.3277, 0.6225, 0.9172], ["Mo", "4e", 0.3373, 0.1323, 0.9206], ["O", "4e", 0.0817, 0.2427, 0.6798], ["O", "4e", 0.0824, 0.5073, 0.8993], ["O", "4e", 0.0925, 0.0075, 0.9067], ["O", "4e", 0.0981, 0.7425, 0.6953], ["O", "4e", 0.1372, 0.2057, 0.0364], ["O", "4e", 0.1491, 0.0549, 0.5988], ["O", "4e", 0.157, 0.5645, 0.6014], ["O", "4e", 0.1687, 0.6876, 0.0577], ["O", "4e", 0.207, 0.5126, 0.8088], ["O", "4e", 0.2158, 0.2536, 0.8984], ["O", "4e", 0.2177, 0.743, 0.9086], ["O", "4e", 0.2246, 0.0122, 0.8218], ["O", "4e", 0.4297, 0.5451, 0.0437], ["O", "4e", 0.443, 0.067, 0.0559], ["O", "4e", 0.4541, 0.692, 0.9066], ["O", "4e", 0.4586, 0.1866, 0.9044], ["O", "4e", 0.4672, 0.7366, 0.7529], ["O", "4e", 0.4735, 0.0074, 0.7478]], "relaxed_in": "r²SCAN", "starting_structure": "a measured one from the Crystallography Open Database"}, "values": {"has_no_imaginary_phonon_by_PBEsol": true, "lowest_optical_phonon_at_Γ_(negative_if_imaginary)_by_PBEsol_in_cm⁻¹": 38, "highest_phonon_at_Γ_without_the_LO_shift_by_PBEsol_in_cm⁻¹": 903, "lowest_phonon_among_the_waves_that_double_the_cell_(negative_if_imaginary)_by_PBEsol_in_cm⁻¹": 26, "most_imaginary_phonon_(negative_or_0_if_there_is_none)_by_PBEsol_in_cm⁻¹": 0, "top_of_the_phonon_spectrum_by_PBEsol_in_cm⁻¹": 908, "mean_phonon_frequency_by_PBEsol_in_cm⁻¹": 335, "ratio_of_the_lowest_phonon_gap's_upper_edge_to_its_lower_(1_if_there_is_no_gap)_by_PBEsol": 1.05, "zero-point_energy_by_PBEsol_in_meV_per_atom": 62.3, "vibrational_entropy_at_298_K_by_PBEsol_in_J/(K·mol_of_atoms)": 25.2, "harmonic_heat_capacity_at_298_K_by_PBEsol_in_J/(K·mol_of_atoms)": 19.4}, "notes_on_the_results": {"notes": ["Structure in PBEsol: {\"group\": \"P2_1/c\", \"cell\": {\"a\": 11.811, \"b\": 10.797, \"c\": 16.734, \"beta\": 134.54}, \"sites\": [[\"Bi\", \"4e\", 0.0014, 0.1225, 0.2431], [\"Bi\", \"4e\", 0.3384, 0.623, 0.2526], [\"Bi\", \"4e\", 0.3467, 0.6236, 0.6029], [\"Bi\", \"4e\", 0.3535, 0.1213, 0.5984], [\"Mo\", \"4e\", 0.0056, 0.6241, 0.9224], [\"Mo\", \"4e\", 0.0062, 0.6306, 0.5895], [\"Mo\", \"4e\", 0.327, 0.6241, 0.9165], [\"Mo\", \"4e\", 0.3359, 0.1311, 0.9195], [\"O\", \"4e\", 0.0824, 0.2397, 0.6802], [\"O\", \"4e\", 0.0854, 0.5058, 0.9004], [\"O\", \"4e\", 0.0974, 0.0097, 0.9091], [\"O\", \"4e\", 0.099, 0.7463, 0.6969], [\"O\", \"4e\", 0.1366, 0.21, 0.0366], [\"O\", \"4e\", 0.1484, 0.0512, 0.5975], [\"O\", \"4e\", 0.1552, 0.5655, 0.6013], [\"O\", \"4e\", 0.1705, 0.6888, 0.0586], [\"O\", \"4e\", 0.2037, 0.5164, 0.8053], [\"O\", \"4e\", 0.2149, 0.2528, 0.8989], [\"O\", \"4e\", 0.2188, 0.7458, 0.9105], [\"O\", \"4e\", 0.2224, 0.0102, 0.8194], [\"O\", \"4e\", 0.4293, 0.5438, 0.0425], [\"O\", \"4e\", 0.4435, 0.064, 0.055], [\"O\", \"4e\", 0.455, 0.6946, 0.9069], [\"O\", \"4e\", 0.4572, 0.1869, 0.9027], [\"O\", \"4e\", 0.4705, 0.7378, 0.7533], [\"O\", \"4e\", 0.4729, 0.0075, 0.7477]]} Neighbours: Bi1 has 8 O at 2.36 to 2.50 Å [BiO₈ square antiprism]. Bi2 and Bi3 have 8 O at 2.16 to 2.80 Å. Bi4 has 8 O at 2.19 to 2.86 Å. Mo1, Mo2, Mo3 and Mo4 have 4 O at 1.74 to 1.80 Å [MoO₄ tetrahedron, angles 105 to 118°]. O1, O7, O9, O13 and O16 have 1 Mo at 1.75 to 1.77 Å and 1 Bi at 2.33 to 2.48 Å (Mo–O–Bi 133 to 143°). O2, O3, O10, O11 and O14 have 1 Mo at 1.77 to 1.80 Å and 2 Bi (1 at 2.39 to 2.48 and 1 at 2.71 to 2.86 Å). O4, O6, O8, O12 and O15 have 1 Mo at 1.78 to 1.80 Å and 2 Bi at 2.44 to 2.73 Å. O5 has 1 Mo at 1.74 Å and 1 Bi at 2.69 Å (Mo–O–Bi 131°). O17 and O18 have 3 Bi at 2.16 to 2.21 Å. The shortest Bi–Bi distance is 3.56 Å, Bi–Mo 3.78 Å and Mo–Mo 3.80 Å.", "Stability: no mode is imaginary at the wavevectors that were calculated, and the interpolation finds none between them, though it can miss a weak instability to a uniform strain.", "At Γ the optical modes are at 38, 39, 40, 42, 42, 44, 45, 47, 47, 48, 50, 51, 53, 54, 54, 54, 56, 58, 61, 62, 63, 64, 65, 65, 66, 66, 68, 68, 69, 70, 72, 72, 74, 74, 74, 75, 75, 77, 79, 79, 80, 82, 82, 82, 83, 83, 85, 86, 87, 88, 88, 89, 92, 93, 93, 96, 97, 98, 98, 101, 101, 101, 102, 103, 103, 104, 106, 108, 111, 111, 111, 112, 113, 115, 116, 116, 116, 120, 120, 121, 123, 124, 125, 127, 128, 129, 131, 132, 133, 135, 137, 138, 141, 142, 146, 146, 148, 148, 156, 157, 159, 161, 163, 163, 165, 165, 170, 170, 171, 171, 172, 175, 176, 179, 179, 180, 181, 181, 186, 187, 189, 191, 194, 195 (×2), 197, 198, 198, 204, 205, 207, 208, 209, 214, 214, 215, 218, 222, 228, 230, 232, 236, 237, 239, 244, 246, 251, 254, 255, 255, 257, 259, 260, 261, 272, 274, 275, 277, 280, 283, 284, 288, 288, 290, 293, 293, 294, 294, 295, 299, 300, 301, 304, 305, 308, 309, 311, 312, 313, 319, 319, 321, 322, 326, 327, 329, 330, 331, 332, 334, 336, 337, 338, 340, 345, 348, 349, 350, 352, 353, 353, 355, 357, 357, 358, 359, 359, 360, 363, 365, 366, 366, 367, 370, 373, 373, 374, 375, 377, 377, 378, 379, 382, 383, 384, 385, 387, 388, 393, 413, 415, 419, 419, 437, 439, 451, 452, 457, 491, 499, 513, 567, 569, 587, 589, 704, 704, 712, 713, 713, 717, 721, 723, 724, 725, 727, 728, 738, 745, 745, 749, 752, 752, 752, 753, 754, 756, 758, 761, 763, 766, 772, 772, 772, 775, 784, 784, 790, 792, 797, 799, 800, 808, 814, 818, 825, 833, 840, 842, 850, 862, 867, 868, 876, 877, 877, 879, 881, 881, 884, 884, 885, 888, 889, 897, 898, 900, 901 and 903 cm⁻¹. That is without the field of a longitudinal wave, with which the highest is 907 cm⁻¹. The whole spectrum's top is 908 cm⁻¹.", "On the zone's boundary, where a wave doubles the cell, the lowest mode at each point is 26 cm⁻¹ at q = (0, 0, 1/2), 34 cm⁻¹ at q = (1/2, 1/2, 1/2) and 37 cm⁻¹ at q = (1/2, 1/2, 0). The softest has 56% of its kinetic energy on Bi, 26% on Mo and 18% on O, and moves the atoms mostly along b. Here q is in the reciprocal axes of the conventional cell.", "Branches, with each element's share of their kinetic energy: 232 from 0 to 395 cm⁻¹ (63% O, 21% Bi, 16% Mo); 4 from 413 to 421 cm⁻¹ (98% O); 8 from 436 to 513 cm⁻¹ (95% O); 4 from 565 to 589 cm⁻¹ (97% O); 64 from 704 to 908 cm⁻¹ (84% O, 16% Mo). The widest gap between them spans 115 cm⁻¹. The lowest gap runs from 395 to 413 cm⁻¹, and the frequency of its upper edge is 1.05 times that of its lower edge.", "The mean frequency is 335 cm⁻¹. By element it is 91 for Bi, 273 for Mo and 403 for O. At 298 K the root-mean-square displacement along one axis, averaged over all directions, is 0.099 Å for Bi, 0.097 Å for Mo and 0.123 Å for O.", "The zero-point energy is 62.3 meV per atom, and the vibrational free energy, with it, is 22 meV per atom at 298 K, −82 at 600 K and −276 at 1000 K. At 298 K the entropy is 25.2 and the heat capacity at constant volume 19.4 J/(K·mol of atoms), which is 78% of 3R. These leave out anharmonicity and thermal expansion.", "Along (ζ, 0, 0), ζ = 0: 0 (×3), 38, 39, 40, 42, 42, 44, 45, 47, 47, 48, 51, 52, 53, 54 (×2), …, 897, 898, 900, 902, 903; ζ = 1/4*: 15, 21, 32, 35, 36, 36, 39, 39, 42, 42, 44, 46, 46, 50, 51, …, 895, 896, 898, 901, 906; ζ = 1/2*: 27, 27, 29, 32, 34, 35, 35, 35, 39, 41, 43, 45, 51, 52, 54 (×2), …, 893, 896, 897, 898, 908.", "Along (0, ζ, 0), ζ = 0: 0 (×3), 38, 39, 40, 42, 43, 44, 45, 47, 47, 48, 50, 51, 53, 54, …, 897, 898, 901, 901, 903; ζ = 1/4*: 14, 17, 28, 37, 38, 40, 41, 43, 43, 46, 48, 48, 49, 49, 51, …, 895, 898, 899, 901, 902; ζ = 1/2*: 27 (×2), 32 (×2), 40 (×2), 41 (×2), 45 (×2), 48 (×2), 50 (×2), 52 (×2), 55 (×2), 56 (×2), 57 (×2), 59 (×2), 62 (×2), 63 (×2), 65 (×2), …, 886 (×2), 891 (×2), 892 (×2), 897 (×2), 901 (×2).", "Along (0, 0, ζ), ζ = 0: 0 (×3), 38, 39, 40, 42, 42, 44, 45, 47, 47, 48, 50, 51, 53, 54 (×2), …, 897, 898, 900, 903, 905; ζ = 1/4*: 13 (×2), 26, 37, 37, 39, 40, 42, 43, 44, 47, 48, 48, 50, 51, 53, …, 896, 898, 900, 903, 904; ζ = 1/2: 26 (×2), 26 (×2), 40 (×2), 42 (×2), 45 (×2), 49 (×2), 50 (×2), 52 (×2), 54 (×2), 57 (×2), 60 (×2), 61 (×2), 65 (×2), 65 (×2), 67 (×2), …, 883 (×2), 888 (×2), 894 (×2), 900 (×2), 903 (×2)."]}, "run_times": {"this_calculation": ["PBEsol single point, 393 runs: from 32 s (104 atoms, 8 k-points) to 8.3 min (208 atoms, 2×2×2 k-mesh) on 16 vCPUs, summing to 14 h.", "PBEsol relaxation (104 atoms, 8 k-points, 8 steps): 60 s on 16 vCPUs (AMD EPYC).", "PBEsol single point with band energies, 4 runs (104 atoms, 8 k-points): from 36 s (bands at 10 k-points) to 2.1 min (bands at 47 k-points) on 16 vCPUs, summing to 4.9 min.", "PBEsol DFPT permittivity and Born charges with their ground state (104 atoms, 12 k-points, further k-points of its own for the field's response): 2.4 min on 16 vCPUs (AMD EPYC).", "phonopy, phonon spectrum and thermal properties from given force constants (104 atoms): 36 s on 4 vCPUs (AMD EPYC).", "phonopy, phonon dispersion from given force constants (104 atoms): 5 s on 4 vCPUs (AMD EPYC).", "Together these used 225 vCPU-hours."]}}